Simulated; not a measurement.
{"formula": "C4H4Li2O6", "space_group": "P2_1/c", "property": "Bader charges", "method": {"name": "r²SCAN+rVV10, with Bader's analysis of the density", "program": "our DFT code", "known_error": "In our tests on over 100 crystals, our DFT code's and VASP's mean charges of an element differed by 0.01 e in the median, and by about 0.3 e at most, in perchlorates, where our DFT code's match a calculation with all the electrons."}, "notes": ["Sites are numbered by element in the order of the structure's list, and are given only where an element's atoms differ by 0.05 e or more.", "A Bader charge is not an oxidation state: in a salt it's usually smaller, and in an alloy it also counts how the atoms share the space.", "Our own script averages the atoms' charges, and gives any maximum of the density on a bond between two like atoms of a non-metal or metalloid to those atoms.", "The remaining notes are on the crystal's structure and ground state.", "The gap in r²SCAN+rVV10 is typically 20 to 30% too narrow, by our tests."], "structure": {"cell": {"a": 6.453, "b": 4.979, "c": 8.783, "beta": 95.48}, "sites": [["Li", "4e", 0.1264, 0.1576, 0.2645], ["H", "4e", 0.3069, 0.1595, 0.5464], ["H", "4e", 0.4531, 0.6867, 0.6308], ["C", "4e", 0.2404, 0.6653, 0.4274], ["C", "4e", 0.4048, 0.5382, 0.5426], ["O", "4e", 0.125, 0.5123, 0.3426], ["O", "4e", 0.233, 0.5826, 0.9204], ["O", "4e", 0.3306, 0.1876, 0.1181]], "relaxed_in": "r²SCAN+rVV10", "starting_structure": "a measured one from the Crystallography Open Database"}, "values": {"mean_charges_e": {"Li": 0.9, "H": 0.36, "C": 1.14, "O": -1.3}, "charges_of_unlike_sites_e": {"H1": 0.64, "H2": 0.07, "C1": 1.74, "C2": 0.53, "O1": -1.35, "O2": -1.32, "O3": -1.23}, "mean_basin_volumes_Å3": {"Li": 3.0, "H": 3.7, "C": 5.4, "O": 16.3}}, "ground_state": {"method": "r²SCAN+rVV10", "program": "our DFT code", "energy_above_hull_meV_per_atom": 124, "magnetic_order": "none"}, "run_times": {"this_property": ["Our DFT code, r²SCAN+rVV10 single point with Bader charges (32 atoms, 150 k-points): 16 s on 16 vCPUs (AMD EPYC)."]}}